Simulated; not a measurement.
{"formula": "Y2SiAs", "space_group": "Cmcm", "property": "relaxed structure and formation energy", "method": {"name": "r²SCAN", "program": "dft", "known_error": "On compounds other than oxides and halides in our tests, it missed measured formation enthalpies by 0.06 eV per atom and volumes by 1.6% on average. Its competing phases and elements may have used any of our builds. Put on one zero, their energies agreed within 0.13 meV per atom in nine of ten, but about one magnetic run in fifty ended in another state."}, "notes": ["A learned potential took the relaxation's first steps, and DFT finished it. No distortion of lower symmetry was looked for, except any that an order of spins or orbitals brings, so the crystal may be unstable against one.", "The hull is built from a list of measured and predicted phases of these elements, in the same method. Most of those were relaxed by a learned potential and then loosely by DFT, which in a few left the potential's cell as it was.", "In our tests the cohesive energies of 22 transition metals missed by 0.4 eV per atom on average, and a compound carries its elements' errors in proportion.", "The states at the Fermi level are averaged over about 0.1 eV.", "A label such as Y1 counts that element's sites, in the structure's order.", "Our list of phases has no other structure of this formula, so none was compared."], "values": {"formation_energy_eV_per_atom": -1.321, "energy_above_hull_meV_per_atom": 38, "cohesive_energy_eV_per_atom": 5.27, "band_gap_eV": 0.0, "states_at_fermi_level_per_eV_per_atom": 0.28, "unenhanced_sommerfeld_coefficient_mJ_per_K2_per_mol_of_atoms": 0.67, "density_g_per_cm3": 4.98, "volume_Å3_per_atom": 23.42, "magnetic_order": "none", "dimensions_of_bonding": 3, "is_polar": false, "nearest_neighbours_Å": {"Si–Si": 2.57, "Y–As": 2.78}, "neighbours": {"Y1": "1 As at 2.78 Å, 6 Si (4 at 2.96 and 2 at 3.09 Å) and 2 Y at 3.49 Å", "Y2": "5 As (1 at 2.87 and 4 at 2.89 Å) and 1 Si at 3.33 Å [YAs₅ square pyramid]", "Si": "2 Si at 2.57 Å (101° apart) and 7 Y (4 at 2.96, 2 at 3.09 and 1 at 3.33 Å)", "As": "6 Y (1 at 2.78, 1 at 2.87 and 4 at 2.89 Å) [AsY₆ octahedron, angles 86 to 94°]"}, "lowest_mixture_of_other_formulas": [{"formula": "YAs", "space_group": "Fm-3m", "share_of_atoms": 0.5, "formation_energy_eV_per_atom": -1.816, "structure_is_from": "the Materials Project"}, {"formula": "YSi", "space_group": "Cmcm", "share_of_atoms": 0.5, "formation_energy_eV_per_atom": -0.9, "structure_is_from": "the Materials Project"}], "energy_above_that_mixture_meV_per_atom": 38}, "structure": {"cell": {"a": 4.216, "b": 22.466, "c": 3.956}, "sites": [["Y", "4c", 0, 0.0641, 0.25], ["Y", "4c", 0, 0.3153, 0.25], ["Si", "4c", 0, 0.4634, 0.25], ["As", "4c", 0, 0.1877, 0.25]], "relaxed_in": "r²SCAN", "before_relaxation": {"source": "a calculated one from the Alexandria database", "space_group": "Cmcm", "cell": {"a": 4.226, "b": 22.49, "c": 3.955}, "sites": [["Y", "4c", 0, 0.0644, 0.25], ["Y", "4c", 0, 0.3156, 0.25], ["Si", "4c", 0, 0.4633, 0.25], ["As", "4c", 0, 0.1881, 0.25]]}}, "notes_on_the_results": {"notes": ["Through its 1 As, Y1 shares corners with 5 Y (Y–As–Y 89 to 180°). Through its 5 As, Y2 shares edges with 8 Y, and corners with 9 Y (Y–As–Y 89 to 180°). That count leaves out Si.", "The formation energy is relative to hcp Y (ferromagnetic in r²SCAN, unlike the real metal; the moments lower that metal by about 40 meV per Y atom), diamond Si and black As (not its usual form).", "No lower state came from starting with parallel or opposed spins.", "Its electrons could fill whole bands, but these overlap the next by at least 1.23 eV."]}, "run_times": {"relaxation_and_ground_state": ["The learned potential PET-MAD, first guess at the structure, which DFT may not use (8 atoms): 13 s on 4 vCPUs (Intel Xeon).", "r²SCAN single point, 10 runs (8 atoms): from 10 s (243 k-points, light settings) to 23 s (243 k-points, spin-polarised, light settings) on 4 vCPUs (AMD EPYC), summing to 2.5 min.", "r²SCAN single point, 4 runs (16 atoms, spin-polarised, light settings): from 10 s (100 k-points) to 12 s (135 k-points) on 16 vCPUs (AMD EPYC), summing to 42 s.", "r²SCAN relaxation (8 atoms, 200 k-points, 6 steps): 8 s on 16 vCPUs (AMD EPYC).", "r²SCAN single point with band energies (8 atoms, 240 k-points, bands at 212 k-points): 10 s on 16 vCPUs (AMD EPYC).", "Together these used 27 vCPU-minutes."]}}